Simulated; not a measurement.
{"formula": "C8H26Br6O4S4Te", "space_group": "P-1", "property": "band gap", "method": {"name": "HSE06, without phonons or spin–orbit coupling, but for the values that name the coupling", "program": "dft", "known_error": ""}, "notes": ["The change that spin–orbit coupling makes to the gap is from HSE06 made self-consistent with it.", "Coordinates of k are in the reciprocal axes of the conventional cell."], "values": {"band_gap_eV": 3.37, "gap_type": "indirect", "valence_top_at": "zone-boundary point k = (0.5, 0.5, 0.5)", "conduction_bottom_at": "zone-boundary point k = (0, 0.5, 0.5)", "least_direct_gap_eV": 3.42, "least_direct_gap_at": "Γ", "band_gap_with_spin_orbit_eV": 3.06, "gap_type_with_spin_orbit": "indirect, but nearly direct", "least_direct_gap_with_spin_orbit_eV": 3.09}, "structure": {"cell": {"a": 7.98, "b": 9.159, "c": 10.441, "alpha": 66, "beta": 70.81, "gamma": 66.08}, "sites": [["C", "2i", 0.0233, 0.7016, 0.5413], ["C", "2i", 0.246, 0.4827, 0.9185], ["C", "2i", 0.2781, 0.0188, 0.4731], ["C", "2i", 0.4843, 0.2764, 0.762], ["H", "2i", 0.0471, 0.7697, 0.4271], ["H", "2i", 0.0743, 0.5661, 0.5601], ["H", "2i", 0.088, 0.7323, 0.6002], ["H", "2i", 0.1426, 0.4886, 0.8679], ["H", "2i", 0.1925, 0.9752, 0.4431], ["H", "2i", 0.2121, 0.5981, 0.9417], ["H", "2i", 0.2482, -0.0061, 0.5885], ["H", "2i", 0.2615, 0.3743, 1.0156], ["H", "2i", 0.3633, 0.3056, 0.7186], ["H", "2i", 0.4254, 0.9611, 0.4334], ["H", "2i", 0.3853, 0.7501, 0.3144], ["H", "2i", 0.4903, 0.1701, 0.8606], ["H", "2i", 0.4585, 0.3525, 0.39], ["O", "2i", 0.3044, 0.2997, 0.4651], ["O", "2i", 0.4228, 0.6027, 0.66], ["Te", "1a", 0, 0, 0], ["S", "2i", 0.2225, 0.2418, 0.3871], ["S", "2i", 0.4671, 0.4536, 0.8022], ["Br", "2i", 0.0252, 0.6937, 0.1992], ["Br", "2i", 0.1068, 0.0939, 0.1685], ["Br", "2i", 0.3663, 0.8751, 0.8776]], "relaxed_in": "r²SCAN+rVV10", "starting_structure": "a measured one from the Crystallography Open Database"}, "ground_state": {"method": "r²SCAN+rVV10", "program": "dft", "energy_above_hull_meV_per_atom": 95, "band_gap_eV": 2.88, "band_gap_with_spin_orbit_eV": 2.61, "magnetic_order": "none"}, "run_times": {"this_property": ["HSE06 single point with band energies (49 atoms, 18 k-points, bands at 9 k-points): 99 s on 32 vCPUs (Intel Xeon).", "HSE06 single point (49 atoms, 8 k-points): 28 s on 16 vCPUs (Intel Xeon).", "HSE06+SOC single point (49 atoms, 8 k-points): 2.5 min on 16 vCPUs (Intel Xeon).", "Together these used 1.7 vCPU-hours."]}}